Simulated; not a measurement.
{"formula": "CaIrCuGe2", "space_group": "I-4m2", "property": "optical response and colour of a metal", "method": {"name": "r²SCAN", "program": "dft", "known_error": "In our tests on 21 metals, its reflectance near 633 nm missed the measured one by 4 percentage points in the median, but by 19 to 28 in copper, TiN and AuAl₂, and in an earlier test by 38 in VN."}, "notes": ["The spectrum is that of independent particles, without local fields or spin–orbit coupling. The free electrons' damping isn't calculated, but taken as 0.1 eV. The transitions between bands are smeared by 0.1 eV, and their lifetimes, which would smooth peaks and dips, are left out.", "A reflectance is a flat surface's at normal incidence, and the colour is that of its mirror reflection in daylight. They and ε are means over polarisations. The film is free-standing and has that mean ε, and the sunlight is AM1.5G. The sphere is far smaller than the wavelength, and a value for a range is a mean over photon energy. The dip is the lowest clear local minimum from 390 to 750 nm, and its place is only rough.", "r²SCAN puts the filled d bands of Cu too high, so any transitions from them begin too low, in a true metal by some tenths of an eV.", "The lowest plasmon is taken as the first energy at which ε₁ rises through zero with an ε₂ under 2, or under 5 if that zero is sharp. The strongest peak of energy loss can lie far higher. Over 8 eV ε₁ often grazes zero, so the plasmon can be many eV wide, and another zero could have counted. Its energy hasn't been tested against measurement."], "values": {"unscreened_plasma_energy_of_free_electrons_eV": 5.0, "least_unscreened_plasma_energy_over_polarisations_eV": 4.9, "polarisation_of_plasmon_and_onset": "none, as they are those of the mean ε", "lowest_plasmon_eV": 16.14, "interband_onset_eV": null, "reflectance_percent": {"450 nm": 33, "550 nm": 32, "633 nm": 59, "650 nm": 61}, "permittivity_at_633_nm": {"ε1": -5.6, "ε2": 7.0}, "dip_in_reflectance": {"wavelength_nm": 530, "reflectance_percent": 30}, "interband_ε2": {"0.5 eV": 55, "0.75 eV": 46, "1 eV": 32, "1.25 eV": 18, "1.5 eV": 12, "2 eV": 6.1, "3 eV": 9.1, "5 eV": 6.8}, "plasmonic_quality_−ε1/ε2_at_633_nm": 0.8, "colour_CIELAB": {"L*": 68, "a*": 18, "b*": 7, "C*": 19}, "sunlight_absorbed_by_an_opaque_piece_percent": 41, "daylight_through_a_10_nm_film_percent": 54, "width_of_hyperbolic_range_eV": 0.0, "absorption_of_a_small_sphere_in_water_um2_per_um3": {"400 to 700 nm": 24, "700 to 1350 nm": 6.5}, "mean_interband_ε2_from_800_to_2500_nm": 31}, "structure": {"cell": {"a": 4.136, "c": 10.357}, "sites": [["Ca", "2a", 0, 0, 0], ["Ir", "2c", 0, 0.5, 0.25], ["Cu", "2d", 0, 0.5, 0.75], ["Ge", "4e", 0, 0, 0.3761]], "relaxed_in": "r²SCAN", "starting_structure": "a calculated one from the Alexandria database"}, "ground_state": {"method": "r²SCAN", "program": "dft", "energy_above_hull_meV_per_atom": 76, "magnetic_order": "none"}, "notes_on_the_results": {"notes": ["The free electrons' plasma energy is 5.00 eV (5.1 across c and 4.9 along c). The mean ε₁ first rises through zero at 2.24 eV, but with an ε₂ of 5.7 that is too damped to count as a plasmon. The lowest zero that is sharp, or has little loss, is the plasmon at 16.14 eV.", "Up to 8 eV, the mean ε₂ of the transitions between bands has a local peak of 11 at 3.6 eV. It is already over 1 at 0.3 eV, the lowest energy that is looked at, so no onset is given. A clear window, in which it stays under 1 just above the plasmon, is looked for only where the plasmon lies under 5 eV.", "At 633 nm, depending on the polarisation, it reflects 58% across c and 60% along c, a contrast of 2 points.", "Between 0.5 and 5 eV, a small sphere of it in water absorbs with its most prominent peak at 2.10 eV, where its cross-section for each volume is 38 μm² per μm³ and ε is −3.2 + 5.1i for the polarisation that absorbs most. By 5 eV that cross-section has risen further, to 54. The sphere's plasmon needs ε₁ near −3.5 and a small ε₂.", "From 3.74 eV to 4.27 eV, ε₁ is negative for one polarisation and positive for another, and that is the widest of several such stretches. But to count as hyperbolic it has to be larger in size than ε₂ in both, and no such range is 0.05 eV wide. Within that stretch it comes nearest at 4.00 eV, where ε is −1.4 + 8.6i across c and 1.6 + 9.4i along c."]}, "run_times": {"this_property": ["r²SCAN single point with independent-particle optics (5 atoms, 864 k-points, 37 empty bands): 4.5 min on 4 vCPUs (AMD EPYC)."]}}